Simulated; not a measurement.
{"material": "amorphous SiO₂/largely crystalline HfO₂ with an oxide layer of 50% Mg and 50% Sm", "family": "dipole layers between amorphous silica and largely crystalline hafnia", "design": {"dopant": "Mg", "codopant": "Sm", "share": 50}, "added_cations_1e14_per_cm2": {"Mg": 3.63, "Sm": 3.63}, "method": "Learned potentials made this structure. NEP89 quenched the two films, and PET-MAD relaxed them, and then, with every mass set to 25 u, melted the middle of the stack at 5000 K, held it at 3200 K for 4.5 ps, cooled it to 1400 K in 9 ps and then to 100 K, and relaxed it. r²SCAN in our DFT code at 500 eV (PAW, Γ point, dipole correction) then relaxed it for up to 12 steps, towards 0.12 eV/Å. Atoms tagged 0 stayed where the potentials put them, and those tagged 2 moved as one body. The undoped stacks' and crystalline oxides' values were calculated beforehand in our DFT code, with the same PAW files. A threshold shift is the vacuum step of a blank, which is the same stack with a layer of HfO₂, less this stack's. The learned potential is poor for open 4f shells, so it melted Y in place of Sm, and only the DFT relaxation tells the two apart. There Sm is trivalent, with its 4f electrons held in the core, so their levels are left out of the gap.", "check_against_measurements": "This method missed its check: for six elements, differences between mean shifts were 0.32 V off, where 0.25 was allowed and predicting no change gives 0.44. That supports a large change's direction, and not its size. The other quantities are unchecked. No measured shift was compared for Sm.", "limits": "There is no silicon channel, gate metal or fixed charge, and the layer was put at the interface by hand. The potentials have no explicit long-range electrostatics. PET-MAD's energies favour large dipoles more than r²SCAN's do, so it probably exaggerates differences between layers. The slab's free faces can set its gap. The melt's height is fixed by an assumed volume for each oxide, which the added thickness mostly repeats.", "note": "This is one small glass. Its step scatters from glass to glass by 0.6 to 1.2 V, depending on the layer, so only the mean of many is a prediction. A state's shares are as our DFT code divides it among the atoms, and another division would give other shares.", "caution": "Some of these results are doubtful; see the notes after them.", "zero_of_the_shifts": "The blank only adds HfO₂ to HfO₂, which should shift nothing, yet its vacuum step lies 0.26 ± 0.05 V from that of the stack with no layer, for an unknown cause. So the zero of these shifts is unsure by about that much, and those from the blank were mostly more negative than the measured ones.", "threshold_shift_of_all_cells_V": {"mean": -0.436, "standard_error": 0.072, "cells": 128, "mean_from_the_stack_with_no_layer": -0.172}, "r2SCAN": {"vacuum_step_hafnia_less_silica_eV": -1.848, "slab_gap_eV": 3.784, "highest_filled_state_shares": {"O": 0.95, "Si": 0.04, "Hf": 0.0, "Mg": 0.0, "Sm": 0.01}, "lowest_empty_state_shares": {"O": 0.4, "Si": 0.0, "Hf": 0.59, "Mg": 0.0, "Sm": 0.0}, "threshold_shift_V": 0.229, "largest_force_left_eV_per_angstrom": 0.097, "dopants": {"Mg": {"effective_coordination_number": 4.14, "oxygen_bond_angstrom": 2.023, "share_of_its_oxygens_on_Si": 0.5, "share_of_its_oxygens_on_Hf": 0.57}, "Sm": {"effective_coordination_number": 5.25, "oxygen_bond_angstrom": 2.318, "share_of_its_oxygens_on_Si": 0.48, "share_of_its_oxygens_on_Hf": 0.7}}, "Si_O_Si_bridges": 38, "oxygens_on_one_Si": 20, "O_O_bonds": 0}, "structure_from_the_learned_potentials": {"cell_angstrom": [10.5, 10.5, 29.0], "elements": "O O O O O O Si Si O Si Si O Si Si O O O Si O O O O O Si O Si O O O O O O Si O O Si Si Si O Si O O O O Si O O O Si O O Si Si Si O Si O O O Si O Si O O O Si O O O Si O O O Hf O Hf O O Hf O O O O O Hf Hf O O O O O O Hf O Hf O O O O Hf O O O O O O Hf Hf Hf Hf O O Hf O O O Hf Hf O O O Hf O O O Hf Hf Hf O Hf O O O Hf Hf O O Hf O O O O O Hf Mg O Mg Sm O O O O O O Mg O Sm O Sm Sm O Mg", "tags": "010010110101110000001111100001100101110110010101000011100010001111111111211221122212122212112112111122211112121122222122212122222121121112112111111111111111111111", "positions_angstrom": [[6.141, 8.973, 7.495], [7.83, 4.668, 13.325], [9.391, 1.949, 9.255], [10.166, 5.298, 6.449], [0.823, 7.779, 10.133], [6.963, 2.756, 8.608], [8.314, 3.21, 9.411], [1.713, 2.802, 12.23], [1.742, 6.793, 5.677], [4.597, 8.658, 10.612], [8.683, 5.002, 7.055], [8.956, 0.377, 11.275], [7.419, 3.342, 12.55], [9.064, 7.721, 17.235], [5.403, 3.307, 6.65], [3.148, 7.397, 7.854], [1.824, 9.548, 8.178], [3.17, 6.574, 6.45], [3.683, 3.306, 8.628], [4.172, 9.455, 9.245], [3.853, 9.264, 11.929], [8.365, 2.046, 13.184], [8.813, 7.562, 10.91], [3.86, 3.04, 10.224], [6.246, 8.688, 10.795], [0.199, 6.823, 6.2], [8.494, 9.266, 6.771], [4.538, 7.1, 5.721], [6.724, 8.22, 5.2], [2.335, 3.001, 10.781], [3.892, 4.394, 16.856], [7.877, 6.436, 6.834], [0.592, 8.653, 8.765], [4.554, 4.421, 10.815], [10.077, 9.801, 9.249], [9.043, 0.419, 9.663], [10.365, 7.433, 11.434], [6.78, 8.862, 14.047], [7.638, 0.006, 9.01], [7.249, 7.504, 11.306], [5.636, 7.988, 14.803], [3.407, 5.007, 6.701], [8.854, 4.558, 8.629], [2.345, 6.692, 13.548], [5.357, 8.448, 6.138], [5.964, 2.814, 12.889], [4.016, 9.436, 6.48], [6.437, 4.08, 16.232], [8.147, 7.855, 5.989], [7.968, 3.675, 6.37], [6.979, 1.038, 6.662], [7.304, 10.127, 7.483], [4.909, 4.014, 15.622], [5.172, 5.733, 10.123], [7.213, 7.639, 12.951], [4.506, 4.257, 7.617], [0.11, 7.644, 7.602], [5.345, 5.358, 8.53], [8.249, 9.096, 14.795], [3.329, 9.028, 7.929], [9.567, 7.525, 5.222], [6.842, 2.643, 6.998], [7.937, 3.37, 10.978], [1.852, 4.139, 13.09], [4.262, 7.057, 10.419], [9.606, 1.329, 12.379], [4.566, 1.712, 10.742], [0.214, 5.372, 14.682], [6.627, 6.1, 10.778], [1.145, 5.583, 13.374], [0.241, 8.448, 12.634], [0.161, 2.423, 11.927], [10.312, 3.597, 23.798], [2.85, 2.548, 16.955], [7.786, 6.775, 16.716], [10.311, 10.287, 22.273], [5.061, 9.169, 21.985], [3.057, 4.825, 20.065], [3.028, 9.173, 17.057], [5.06, 6.447, 21.786], [5.062, 3.918, 21.976], [6.809, 3.598, 23.795], [1.641, 4.371, 17.944], [8.561, 9.172, 21.98], [4.946, 0.903, 19.467], [6.811, 5.036, 22.266], [10.313, 6.403, 23.738], [10.309, 1.154, 23.75], [2.922, 7.625, 19.162], [1.56, 9.168, 21.981], [8.903, 2.562, 15.85], [8.863, 1.624, 18.614], [1.56, 7.695, 23.37], [8.458, 4.197, 18.109], [1.699, 3.337, 19.731], [8.562, 3.922, 21.984], [4.656, 9.828, 18.108], [2.378, 1.549, 13.109], [6.71, 10.063, 20.138], [8.362, 0.724, 14.948], [5.068, 1.196, 21.789], [8.561, 6.45, 21.783], [3.308, 8.843, 23.8], [1.92, 9.333, 14.705], [1.325, 2.675, 15.657], [4.926, 5.242, 14.58], [7.376, 2.509, 17.201], [1.561, 2.448, 23.374], [8.38, 8.848, 19.788], [5.06, 7.696, 23.373], [3.208, 7.227, 16.57], [5.23, 6.241, 18.454], [10.313, 5.034, 22.267], [3.311, 6.401, 23.742], [1.565, 6.445, 21.784], [10.309, 8.845, 23.797], [3.311, 10.282, 22.272], [10.354, 0.352, 18.062], [6.81, 6.404, 23.741], [6.811, 8.846, 23.798], [8.562, 1.202, 21.789], [1.403, 0.774, 14.812], [1.563, 3.915, 21.98], [10.232, 9.837, 20.082], [3.312, 3.595, 23.797], [3.312, 5.033, 22.267], [8.56, 7.7, 23.368], [5.062, 2.45, 23.371], [3.313, 1.153, 23.741], [8.439, 3.138, 19.92], [1.557, 1.195, 21.792], [3.443, 10.122, 20.272], [6.929, 0.876, 16.245], [6.811, 10.288, 22.274], [7.217, 5.906, 18.626], [6.43, 2.238, 19.024], [10.303, 3.869, 20.197], [8.561, 2.449, 23.375], [9.142, 7.065, 18.772], [1.093, 1.892, 18.347], [6.815, 1.155, 23.749], [10.292, 7.658, 16.276], [4.321, 2.538, 15.367], [3.266, 5.865, 18.226], [3.866, 6.862, 14.773], [10.185, 0.447, 13.602], [2.225, 8.544, 12.859], [10.376, 4.142, 16.37], [6.47, 10.373, 13.586], [10.202, 0.243, 16.033], [0.245, 5.963, 12.029], [3.542, 2.232, 18.923], [1.406, 9.52, 18.064], [7.078, 4.658, 20.192], [1.703, 8.996, 19.926], [2.833, 0.605, 16.307], [6.999, 5.978, 14.718], [6.961, 7.468, 19.88], [4.735, 1.107, 12.757], [4.925, 8.184, 19.854], [8.708, 9.276, 17.817], [10.337, 8.65, 14.612]]}, "structure_after_r2SCAN": {"cell_angstrom": [10.5, 10.5, 29.0], "elements": "O O O O O O Si Si O Si Si O Si Si O O O Si O O O O O Si O Si O O O O O O Si O O Si Si Si O Si O O O O Si O O O Si O O Si Si Si O Si O O O Si O Si O O O Si O O O Si O O O Hf O Hf O O Hf O O O O O Hf Hf O O O O O O Hf O Hf O O O O Hf O O O O O O Hf Hf Hf Hf O O Hf O O O Hf Hf O O O Hf O O O Hf Hf Hf O Hf O O O Hf Hf O O Hf O O O O O Hf Mg O Mg Sm O O O O O O Mg O Sm O Sm Sm O Mg", "tags": "010010110101110000001111100001100101110110010101000011100010001111111111211221122212122212112112111122211112121122222122212122222121121112112111111111111111111111", "positions_angstrom": [[6.141, 8.973, 7.495], [8.026, 4.714, 13.271], [9.391, 1.949, 9.255], [10.166, 5.298, 6.449], [0.882, 7.81, 10.128], [6.963, 2.756, 8.608], [8.318, 3.21, 9.401], [1.696, 2.811, 12.198], [1.742, 6.793, 5.677], [4.628, 8.674, 10.606], [8.683, 5.002, 7.055], [8.942, 0.381, 11.262], [7.498, 3.4, 12.543], [9.05, 7.745, 17.255], [5.403, 3.307, 6.65], [3.148, 7.397, 7.854], [1.824, 9.548, 8.178], [3.17, 6.574, 6.45], [3.683, 3.306, 8.628], [4.172, 9.455, 9.245], [3.899, 9.277, 11.93], [8.393, 2.075, 13.159], [8.85, 7.572, 10.835], [3.891, 3.06, 10.225], [6.28, 8.704, 10.739], [0.199, 6.823, 6.2], [8.494, 9.266, 6.771], [4.538, 7.1, 5.721], [6.724, 8.22, 5.2], [2.366, 2.972, 10.772], [3.818, 4.422, 16.75], [7.877, 6.436, 6.834], [0.592, 8.653, 8.765], [4.547, 4.455, 10.815], [10.077, 9.801, 9.249], [9.042, 0.419, 9.653], [10.391, 7.438, 11.388], [6.841, 8.883, 13.981], [7.638, 0.006, 9.01], [7.287, 7.524, 11.238], [5.64, 8.056, 14.689], [3.407, 5.007, 6.701], [8.854, 4.558, 8.629], [2.38, 6.736, 13.428], [5.357, 8.448, 6.138], [6.033, 2.965, 12.97], [4.016, 9.436, 6.48], [6.362, 4.072, 16.135], [8.147, 7.855, 5.989], [7.968, 3.675, 6.37], [6.979, 1.038, 6.662], [7.304, 10.127, 7.483], [4.84, 4.044, 15.513], [5.183, 5.753, 10.116], [7.278, 7.684, 12.878], [4.506, 4.257, 7.617], [0.11, 7.644, 7.602], [5.345, 5.358, 8.53], [8.279, 9.056, 14.791], [3.329, 9.028, 7.929], [9.567, 7.525, 5.222], [6.842, 2.643, 6.998], [7.936, 3.38, 10.959], [1.859, 4.156, 13.049], [4.284, 7.076, 10.417], [9.608, 1.343, 12.341], [4.651, 1.777, 10.78], [0.23, 5.529, 14.561], [6.652, 6.111, 10.752], [1.185, 5.627, 13.263], [0.242, 8.424, 12.623], [0.149, 2.443, 11.872], [10.179, 3.672, 23.738], [2.756, 2.608, 16.88], [7.783, 6.794, 16.722], [10.178, 10.362, 22.212], [4.928, 9.244, 21.925], [2.949, 4.904, 20.0], [2.895, 9.213, 16.964], [4.927, 6.522, 21.726], [4.928, 3.992, 21.916], [6.676, 3.673, 23.735], [1.575, 4.453, 17.866], [8.428, 9.247, 21.92], [4.803, 0.962, 19.384], [6.678, 5.111, 22.206], [10.18, 6.478, 23.678], [10.176, 1.229, 23.689], [2.752, 7.68, 19.012], [1.427, 9.242, 21.921], [8.84, 2.559, 15.823], [8.73, 1.66, 18.59], [1.427, 7.77, 23.309], [8.328, 4.235, 18.06], [1.599, 3.428, 19.654], [8.429, 3.997, 21.923], [4.515, 9.912, 18.022], [2.314, 1.554, 13.093], [6.581, 10.123, 20.075], [8.343, 0.726, 14.902], [4.936, 1.271, 21.728], [8.428, 6.525, 21.723], [3.175, 8.918, 23.74], [1.913, 9.337, 14.734], [1.243, 2.71, 15.585], [4.874, 5.29, 14.496], [7.282, 2.507, 17.13], [1.428, 2.523, 23.314], [8.273, 8.928, 19.731], [4.927, 7.771, 23.312], [3.203, 7.269, 16.47], [5.143, 6.253, 18.381], [10.18, 5.109, 22.206], [3.178, 6.476, 23.681], [1.432, 6.52, 21.723], [10.176, 8.92, 23.736], [3.178, 10.356, 22.211], [10.251, 0.438, 18.005], [6.677, 6.479, 23.68], [6.678, 8.92, 23.738], [8.429, 1.277, 21.728], [1.346, 0.797, 14.786], [1.43, 3.99, 21.919], [10.12, 9.935, 20.032], [3.179, 3.67, 23.736], [3.179, 5.108, 22.206], [8.427, 7.775, 23.308], [4.929, 2.525, 23.31], [3.18, 1.228, 23.681], [8.335, 3.203, 19.857], [1.424, 1.27, 21.731], [3.293, 10.187, 20.216], [6.876, 0.872, 16.167], [6.678, 10.363, 22.213], [7.117, 5.951, 18.59], [6.274, 2.269, 18.913], [10.183, 3.944, 20.133], [8.428, 2.524, 23.315], [9.108, 7.136, 18.799], [0.962, 2.001, 18.258], [6.682, 1.23, 23.688], [10.305, 7.619, 16.329], [4.238, 2.574, 15.236], [3.178, 5.92, 18.108], [3.878, 6.943, 14.671], [10.183, 0.45, 13.554], [2.232, 8.602, 12.806], [10.281, 4.289, 16.296], [6.612, 10.414, 13.534], [10.167, 0.258, 15.99], [0.292, 5.953, 11.91], [3.398, 2.299, 18.867], [1.299, 9.621, 17.993], [6.941, 4.697, 20.141], [1.567, 9.056, 19.844], [2.782, 0.674, 16.267], [7.013, 5.995, 14.665], [6.888, 7.518, 19.816], [4.759, 1.201, 12.867], [4.804, 8.243, 19.778], [8.649, 9.311, 17.759], [10.349, 8.548, 14.612]]}, "notes_on_the_results": {"known_limit": "Where our DFT code holds a lanthanide's 4f shell in the core, it uses pslibrary's PAW files with an added f projector. That projector was set by agreement with VASP, so a repeat in VASP isn't wholly independent. "}, "run_times": ["melt and quench of 2 cells with the learned potential PET-MAD, 64 runs (162 atoms): 2,073 to 5,385 s each on 4 vCPUs (AMD EPYC, Intel Xeon).", "r²SCAN relaxation in our DFT code, 128 runs (162 atoms): 126 to 837 s each on 16 vCPUs (AMD EPYC, Intel Xeon).", "HSE06 single point in our DFT code, 4 runs (162 atoms): 454 to 574 s each on 16 vCPUs (AMD EPYC)."]}